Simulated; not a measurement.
{"formula": "Ca3Al2Sb4", "space_group": "C2/c", "property": "spin–orbit splittings at the band edges", "method": {"name": "r²SCAN with spin–orbit coupling", "program": "dft", "known_error": "In our tests on 11 semiconductors with no atom heavier than tellurium, r²SCAN's split-off energies were typically 5% under the measured ones (in Carrier and Wei, arXiv:cond-mat/0403409), while its gaps are usually too narrow, and its spin splittings have had only one test against measurement (Sakano et al., arXiv:1205.3005)."}, "notes": ["The bands, and so the gap, were made self-consistent with spin–orbit coupling, with no atom moved.", "The crystal has an inversion, which with time reversal keeps every level twofold, so no band's spins are split.", "Coordinates of k are in the reciprocal axes of the conventional cell.", "The remaining notes are on the crystal's structure and ground state.", "Without spin–orbit coupling, a narrow gap in r²SCAN+rVV10 of a compound of Sb, Te, Hg or Tl can be too wide as well as too narrow."], "caution": "Some of these results are doubtful; see the notes after them.", "values": {"r²SCAN_gap_without_the_coupling_eV": 0.74, "r²SCAN_gap_with_the_coupling_eV": 0.66, "valence_top_at": "Γ", "conduction_bottom_at": "near k = (0.32, 0, −0.01)", "valence_spin_splitting_meV": 0, "valence_spin_splitting_coefficient_α_eV_Å": 0, "conduction_spin_splitting_meV": 0, "conduction_spin_splitting_coefficient_α_eV_Å": 0}, "structure": {"cell": {"a": 13.874, "b": 10.863, "c": 7.015, "beta": 92.21}, "sites": [["Ca", "4e", 0, 0.1027, 0.25], ["Ca", "8f", 0.1226, 0.3751, 0.9868], ["Al", "8f", 0.2047, 0.124, 0.5876], ["Sb", "8f", 0.1086, 0.3315, 0.4805], ["Sb", "8f", 0.1517, 0.0915, 0.9411]], "relaxed_in": "r²SCAN+rVV10", "starting_structure": "a guess, made by putting other elements into another crystal's structure, and relaxing or resizing it with learned potentials"}, "ground_state": {"method": "r²SCAN+rVV10", "program": "dft", "energy_above_hull_meV_per_atom": 18, "magnetic_order": "none"}, "notes_on_the_results": {"notes": ["Without the coupling, the valence edge at Γ has three levels within 678 meV. With it, the second pair of levels there lies 557 meV lower than the first, and the third 1.08 eV lower. The closest fit to one threefold level has a split-off energy of 644 meV. That doesn't count as a value, since levels so far apart may be unrelated, and fit by chance.", "Without the coupling, the conduction edge isn't a threefold level that lies clear of the other bands, so it gets no split-off energy.", "The remaining notes are on the crystal's structure and ground state.", "Another structure of this formula, one from Alexandria in space group Pnnm, lies 14 meV per atom below the crystal."]}, "run_times": {"this_property": ["r²SCAN single point (18 atoms, 24 k-points): 15 s on 4 vCPUs (AMD EPYC).", "r²SCAN single point (18 atoms, 90 k-points): 13 s on 16 vCPUs (AMD EPYC).", "r²SCAN single point with band energies, 4 runs (18 atoms, 48 k-points): from 9 s (bands at 15 k-points) to 34 s (bands at 84 k-points) on 16 vCPUs (AMD EPYC), summing to 68 s.", "r²SCAN+SOC single point with band energies (18 atoms, 30 k-points, with a search for the band edges over many further k-points): 38 s on 16 vCPUs (AMD EPYC).", "Together these used 33 vCPU-minutes."]}}